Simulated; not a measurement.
{"material": "amorphous Ta₀.₈Ba₀.₂O₂.₂ on SiGe₃", "family": "amorphous insulators on silicon, germanium and other cubic channels", "design": {"channel": "SiGe3", "host": "Ta", "guest": "Ba", "share": 0.2, "nitrogen": 0}, "what": "band alignment of amorphous Ta₀.₈Ba₀.₂O₂.₂ and SiGe₃(001), as the mean of 10 stacks", "method": "A stack is periodic, with two abrupt interfaces on SiGe₃(001), and has no native oxide, interlayer, hydrogen or fixed charge. The insulator has just enough extra anions to take the electrons of the faces' cut bonds. The channel is an unstrained, ordered cell of eight atoms, and not a random alloy. The insulator was melted and quenched between the faces by the learned potential PET-MAD, with every mass set to 25 u, under restraints that keep the channel whole, its back bonds free of anions, the anions apart and the film unpolarised. Then r²SCAN relaxed it for up to about eight steps at one k-point, with the channel's inner planes held, and lined up the two sides by the potentials at their atoms. The insulator's edges are medians over 6 cells of the glass alone, which PET-MAD quenched and r²SCAN relaxed. They are from PBE0 with 1/ε∞ of exact exchange, in one snapshot of PET-MAD's zero-point and 300 K vibrations. The channel's edges are HSE06's at r²SCAN's lattice, with the valence edge raised as spin–orbit coupling raises r²SCAN's. The code is our DFT code, but for the channel's lattice and spin–orbit shift and the glass's ε∞, which are VASP's. The optical permittivity is from r²SCAN in VASP.", "check_against_measurements": {"summary": "This method failed its check, against internal photoemission from one group on 12 channels and photoemission from seven groups on silicon. Between channels, a change in the insulator's conduction edge over the channel's valence edge was 0.68 eV off (root mean square), where 0.5 was allowed and predicting no change gives 0.70. A change of insulator was 0.69 eV off for electrons, against 0.64, and 0.87 for holes, against 0.92. Without silica, both were about twice as far off as predicting no change. Against internal photoemission, the conduction edges of insulators other than silica lay 0.5 eV too low on silicon, on average, and 0.5 eV too high on germanium. Barriers for holes were 0.7 eV too high on average, and Al₂O₃'s and HfO₂'s on silicon 0.9 to 2.3 eV too high. Nine of the alloy channels weren't compared, SiGe among them. The channel's gap, which the barrier for electrons subtracts, is unchecked, as are the density, the permittivity and the bonds.", "properties": {}}, "caveats": ["The potential feels no long-range field, and it sets where the ions near the interface end up, and so the interface's dipole. Melting eight pairs again in r²SCAN moved their mean barriers by up to 0.7 eV, and the standard errors leave that out.", "A stack has a gap if r²SCAN gives it over 0.3 eV at its one k-point. The others are averaged in, and the mean is unsound if they are the majority.", "By our own rule, a cell is partly crystallised if its cations' strongest Bragg peak is over half a perfect crystal's. Glassy ones have 0.15 to 0.4 of it, and some lie between.", "The hybrid's gaps of these glasses can miss those of real films by about 2 eV either way. Silica's is 9.9 eV against a measured 8.9 (Afanas'ev and Stesmans, 2000)."], "percent_of_stacks_with_a_gap": 100.0, "channel_gap_ev": 0.817, "values": {"electron_barrier_ev": 1.442, "hole_barrier_ev": 3.443, "insulator_gap_ev": 5.702, "density_g_cm3": 6.72, "optical_permittivity": 3.688}, "standard_errors_of_sampling": {"electron_barrier_ev": 0.135, "hole_barrier_ev": 0.131, "insulator_gap_ev": 0.117, "density_g_cm3": 0.136, "optical_permittivity": 0.085}, "standard_deviation_between_stacks_ev": 0.37, "with_the_glass_edges_from": {"r2scan": {"electron_barrier_ev": 0.779, "hole_barrier_ev": 2.39}, "hse06": {"electron_barrier_ev": 1.161, "hole_barrier_ev": 3.077}, "dielectric_dependent_pbe0_at_rest": {"electron_barrier_ev": 1.598, "hole_barrier_ev": 3.589}}, "partly_crystallised_but_counted_with_the_rest": {"stacks": "0 of 10", "cells_of_the_glass": "0 of 6"}, "definitions": "The barrier for holes is the channel's valence edge less the insulator's, and that for electrons is the insulator's conduction edge less the channel's. By our own rule, the glass's valence edge passes over one filled level for every 20 anions, which in oxides usually puts it 0.2 to 0.7 eV under the highest, and with nitrogen can put it further. Its conduction edge passes over up to as many empty levels that are spread over fewer than ten atoms.", "run_times": ["r²SCAN and HSE06 on the channel's crystal in our DFT code (8 atoms): 227 s on 16 vCPUs (AMD EPYC).", "melt, quench and vibrations of the glass with PET-MAD, 6 runs (96 atoms): 2,279 to 2,693 s each on 4 vCPUs (AMD EPYC).", "r²SCAN relaxation of the glass in our DFT code, 6 runs (96 atoms): 522 to 779 s each on 16 vCPUs (AMD EPYC, Intel Xeon).", "levels of the glass in our DFT code, once with HSE06 and twice with dielectric-dependent PBE0, 6 runs (96 atoms): 203 to 395 s each on 16 vCPUs (AMD EPYC).", "melt and quench of the insulator on the channel with PET-MAD, 10 runs (216 atoms): 884 to 1,114 s each on 16 vCPUs (AMD EPYC, Intel Xeon).", "r²SCAN relaxation of the stack in our DFT code, 10 runs (216 atoms): 244 to 670 s each on 16 vCPUs (AMD EPYC, Intel Xeon)."]}